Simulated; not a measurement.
{"material": "RhBi₂ on Si(001)", "family": "metallic compounds on silicon and germanium", "design": {"semiconductor": "Si", "face": "(001)", "contact": "RhBi2"}, "name": "RhBi₂ on Si(001)", "semiconductor": "Si", "semiconductor_face": "(001)", "contact": "RhBi2", "contact_structure": "relaxed from COD 1540264", "contact_space_group": "P2_1/c", "spin": "none, so any magnetic order is left out", "terminating_element": null, "segregated_element": null, "method": "Periodic cells of alternating semiconductor and contact, each with two interfaces and its own orientation of the contact, which takes the strain. The learned potential PET-MAD chose each cell's endings and arrangement. Our DFT code then relaxed all but the semiconductor's middle in r²SCAN (PAW, 480 eV). A barrier joins r²SCAN's Fermi level to the bulk's HSE06 band edges through the electrostatic potential in that middle, with spin–orbit coupling in the valence edge. It and the interface energy are means of the cell's two interfaces. The interface energy is against the bulk semiconductor and the strained contact, whose strain energy is the learned potential's, at the chemical potentials given, which are in the middle of any range that is left free, and against the pure element for any added atoms. That with no reservoir has each cell at the potentials that favour it least, of those that the two crystals allow. A relaxation has settled once its forces are under 0.12 eV/Å and the next step promises under 0.03 eV, or once they are under 0.35 eV/Å and two steps have gained under 0.03 eV.", "check_against_measurements": {"summary": "This method failed its comparison with measurements on such contacts. Against published barriers of 12 compound contacts on Si and Ge, half of them sputtered nitrides and most with one reading, it was 0.30 eV off (root mean square). The difference between two contacts was 0.36 eV off, which is worse than the 0.26 eV of predicting none, and had the right sign in only 7 of 18 pairs that differ by 0.2 eV or more. Three of the nitrides, including the worst miss, had an amorphous layer at the interface, which the calculation lacks, but it fails without them too. SiGe and interface energies are unchecked. So these values are this method's, and aren't known to be a real contact's.", "properties": {}}, "notes": ["every interface is clean and at 0 K; the search lets the outer 3 to 4 Å of each crystal mix, which for a reactive metal can take up most or all of the contact, as that may be only 11 Å thick", "the search is short and can miss the lowest arrangement, and the barriers have no image lowering or band bending", "the k-mesh is shifted to leave out the zone's centre, so states at a band's very edge aren't sampled; a negative barrier means that the Fermi level lies in the band, and its size is rough", "VASP supplied the band edges' small steps from the k-mesh to the true extrema, and the spin–orbit shift"], "caution": "Some of these results are doubtful; see the notes after them.", "electron_barrier_eV": 0.66, "hole_barrier_eV": 0.46, "hse06_band_gap_eV": 1.12, "interface_energy_J_per_m2": 0.38, "interface_energy_with_no_reservoir_J_per_m2": 0.59, "values_are": "means over the cells", "cells_without_a_result": 0, "barrier_standard_error_eV": 0.14, "barrier_standard_error_is": "from the 0.14 eV by which such a contact's cells usually scatter", "chemical_potentials_against_the_elements_eV": {"Si": 0.0, "Rh": -0.33, "Bi": -0.16}, "cells": [{"contact_face": "(010)", "contact_strains_percent": [5.7, -3.2], "area_angstrom2": 88.8, "formula": "Bi40Rh27Si120", "electron_barrier_eV": 0.66, "hole_barrier_eV": 0.46, "interface_energy_J_per_m2": 0.38, "k_mesh": [4, 2, 1], "largest_force_eV_per_angstrom": 0.032, "relaxation_settled": true, "thickest_mixed_layer_angstrom": 1.7, "contact_atoms": 67, "contact_atoms_over_3.6_angstrom_from_the_semiconductors": 44, "structure_from_the_learned_potential": {"lattice_angstrom": [[7.693, 0.0, 0.0], [0.0, 11.539, 0.0], [-1.914, -4.76, 45.069]], "species": ["Bi", "Bi", "Bi", "Bi", "Bi", "Bi", "Bi", "Bi", "Rh", "Rh", "Rh", "Rh", "Si", "Si", "Si", "Si", "Rh", "Si", "Si", "Si", "Si", "Rh", "Si", "Si", "Si", "Si", "Si", "Si", "Si", "Si", "Si", "Si", "Si", "Si", "Si", "Si", "Si", "Si", "Si", "Si", "Si", "Si", "Si", "Si", "Si", "Si", "Si", "Si", "Si", "Si", "Si", "Si", "Si", "Si", "Si", "Si", "Si", "Si", "Si", "Si", "Si", "Si", "Si", "Si", "Si", "Si", "Si", "Si", "Si", "Si", "Si", "Si", "Si", "Si", "Si", "Si", "Si", "Si", "Si", "Si", "Si", "Si", "Si", "Si", "Si", "Si", "Si", "Si", "Si", "Si", "Si", "Si", "Si", "Si", "Si", "Si", "Si", "Si", "Si", "Si", "Si", "Si", "Si", "Si", "Si", "Si", "Si", "Si", "Si", "Si", "Si", "Si", "Si", "Si", "Si", "Si", "Si", "Si", "Si", "Si", "Si", "Si", "Si", "Si", "Si", "Si", "Si", "Si", "Si", "Si", "Rh", "Si", "Si", "Si", "Si", "Rh", "Rh", "Rh", "Rh", "Bi", "Bi", "Bi", "Bi", "Bi", "Bi", "Bi", "Bi", "Rh", "Rh", "Rh", "Rh", "Bi", "Bi", "Bi", "Bi", "Bi", "Bi", "Bi", "Bi", "Rh", "Rh", "Rh", "Rh", "Bi", "Bi", "Bi", "Bi", "Bi", "Bi", "Bi", "Bi", "Rh", "Rh", "Rh", "Rh", "Bi", "Bi", "Bi", "Bi", "Bi", "Bi", "Bi", "Bi", "Rh", "Rh", "Rh", "Rh"], "cartesian_positions_angstrom": [[7.679, 7.787, -16.636], [3.861, 7.522, -16.594], [-0.004, 1.751, -16.439], [3.844, 1.979, -16.408], [1.841, 5.04, -15.07], [5.841, 5.054, -14.979], [1.938, 10.303, -14.97], [5.759, 10.222, -14.893], [3.89, 0.553, -14.007], [7.661, 0.478, -14.0], [0.047, 6.945, -14.003], [3.791, 6.747, -13.958], [1.901, 1.561, -13.472], [5.801, 1.622, -13.455], [5.717, 7.891, -13.289], [1.944, 8.014, -13.238], [3.774, 9.466, -12.84], [1.93, 3.769, -12.728], [5.791, 3.764, -12.662], [3.174, 0.084, -11.745], [0.553, 0.139, -11.699], [1.839, 6.127, -11.739], [7.577, 7.683, -11.657], [3.861, 7.448, -11.608], [3.849, 3.805, -11.399], [0.022, 3.912, -11.384], [0.062, 9.692, -10.414], [3.827, 9.596, -10.387], [3.809, 1.802, -10.172], [0.076, 1.895, -10.162], [7.623, 5.867, -10.113], [3.834, 5.711, -10.062], [5.792, 9.676, -9.03], [1.932, 9.602, -8.955], [5.784, 1.866, -8.878], [1.875, 5.803, -8.763], [1.944, 1.923, -8.761], [5.749, 5.793, -8.725], [5.772, 7.793, -7.522], [5.779, 11.504, -7.512], [1.932, 11.492, -7.496], [5.768, 3.8, -7.48], [1.926, 7.753, -7.482], [1.919, 3.85, -7.436], [3.856, -0.016, -6.134], [3.852, 3.847, -6.108], [3.857, 7.715, -6.132], [0.005, -0.018, -6.134], [-0.011, 3.84, -6.106], [-0.006, 7.714, -6.132], [3.846, 1.923, -4.76], [3.846, 5.77, -4.76], [3.846, 9.616, -4.76], [0.0, 1.923, -4.76], [0.0, 5.77, -4.76], [0.0, 9.616, -4.76], [5.77, 9.616, -3.4], [5.77, 1.923, -3.4], [5.77, 5.77, -3.4], [1.923, 9.616, -3.4], [1.923, 1.923, -3.4], [1.923, 5.77, -3.4], [5.77, 11.539, -2.04], [5.77, 3.846, -2.04], [5.77, 7.693, -2.04], [1.923, 11.539, -2.04], [1.923, 3.846, -2.04], [1.923, 7.693, -2.04], [0.0, 7.693, -0.68], [0.0, 0.0, -0.68], [0.0, 3.846, -0.68], [3.846, 7.693, -0.68], [3.846, 0.0, -0.68], [3.846, 3.846, -0.68], [0.0, 9.616, 0.68], [0.0, 1.923, 0.68], [0.0, 5.77, 0.68], [3.846, 9.616, 0.68], [3.846, 1.923, 0.68], [3.846, 5.77, 0.68], [1.923, 5.77, 2.04], [1.923, 9.616, 2.04], [1.923, 1.923, 2.04], [5.77, 5.77, 2.04], [5.77, 9.616, 2.04], [5.77, 1.923, 2.04], [1.923, 7.693, 3.4], [1.923, 11.539, 3.4], [1.923, 3.846, 3.4], [5.77, 7.693, 3.4], [5.77, 11.539, 3.4], [5.77, 3.846, 3.4], [3.846, 3.846, 4.76], [3.846, 7.693, 4.76], [3.846, 0.0, 4.76], [0.0, 3.846, 4.76], [0.0, 7.693, 4.76], [0.0, 0.0, 4.76], [3.854, 5.79, 6.128], [3.845, 9.597, 6.134], [3.861, 1.916, 6.106], [7.676, 5.789, 6.131], [7.689, 9.599, 6.132], [7.68, 1.924, 6.113], [1.929, 1.922, 7.431], [1.92, 5.819, 7.466], [1.918, 9.57, 7.495], [5.766, 1.883, 7.496], [5.768, 9.56, 7.508], [5.762, 5.841, 7.528], [1.958, 3.872, 8.746], [5.747, 3.863, 8.784], [1.915, 11.536, 8.769], [5.77, 11.463, 8.86], [1.917, 7.671, 8.937], [5.754, 7.727, 9.025], [0.025, 3.789, 10.046], [3.836, 3.922, 10.153], [3.802, 11.496, 10.156], [0.037, 11.429, 10.175], [0.031, 7.649, 10.383], [3.782, 7.745, 10.398], [3.823, 1.955, 11.386], [0.033, 1.897, 11.4], [0.038, 5.473, 11.627], [3.836, 5.745, 11.666], [3.33, 9.739, 11.694], [0.65, 9.694, 11.729], [5.766, 1.894, 12.645], [1.94, 1.724, 12.72], [0.078, 7.562, 12.813], [5.83, 5.989, 13.05], [1.911, 6.007, 13.158], [5.747, 11.303, 13.449], [1.94, 11.072, 13.467], [0.014, 4.928, 13.997], [3.944, 10.074, 13.989], [7.586, 10.13, 13.986], [3.882, 5.28, 14.119], [5.745, 8.164, 14.866], [1.962, 8.315, 14.893], [2.047, 3.213, 14.929], [5.683, 3.247, 14.948], [7.662, 0.102, 16.343], [3.896, 11.411, 16.391], [0.05, 5.624, 16.628], [3.819, 5.888, 16.768], [5.633, 1.742, 17.317], [1.741, 7.498, 17.502], [5.958, 7.394, 17.498], [2.065, 1.653, 17.302], [0.051, 3.186, 18.406], [3.894, 9.056, 18.355], [3.797, 3.371, 18.462], [7.643, 9.32, 18.344], [5.714, 0.609, 19.809], [1.864, 6.385, 19.949], [5.831, 6.169, 19.947], [1.983, 0.394, 19.807], [0.145, 4.49, 20.836], [3.988, 10.296, 20.795], [3.71, 4.627, 20.851], [7.56, 10.443, 20.801], [5.73, 2.979, 21.77], [1.876, 8.812, 21.791], [5.838, 8.592, 21.801], [1.983, 2.752, 21.781], [0.072, 5.698, 23.266], [3.916, 11.43, 23.256], [3.799, 5.891, 23.281], [7.648, 0.091, 23.274], [5.648, 1.746, 24.213], [1.809, 7.558, 24.241], [5.897, 7.409, 24.244], [2.057, 1.599, 24.226], [0.064, 3.286, 25.132], [3.91, 9.073, 25.22], [3.79, 3.477, 25.144], [7.638, 9.248, 25.216], [5.737, 0.544, 26.628], [1.902, 6.412, 26.69], [5.798, 6.161, 26.682], [1.957, 0.322, 26.653], [0.173, 4.539, 27.567], [3.989, 10.331, 27.709], [3.682, 4.594, 27.596], [7.552, 10.366, 27.694]]}, "structure_relaxed_in_r2scan": {"lattice_angstrom": [[7.693, 0.0, 0.0], [0.0, 11.539, 0.0], [-1.914, -4.803, 45.08]], "species": ["Bi", "Bi", "Bi", "Bi", "Bi", "Bi", "Bi", "Bi", "Rh", "Rh", "Rh", "Rh", "Si", "Si", "Si", "Si", "Rh", "Si", "Si", "Si", "Si", "Rh", "Si", "Si", "Si", "Si", "Si", "Si", "Si", "Si", "Si", "Si", "Si", "Si", "Si", "Si", "Si", "Si", "Si", "Si", "Si", "Si", "Si", "Si", "Si", "Si", "Si", "Si", "Si", "Si", "Si", "Si", "Si", "Si", "Si", "Si", "Si", "Si", "Si", "Si", "Si", "Si", "Si", "Si", "Si", "Si", "Si", "Si", "Si", "Si", "Si", "Si", "Si", "Si", "Si", "Si", "Si", "Si", "Si", "Si", "Si", "Si", "Si", "Si", "Si", "Si", "Si", "Si", "Si", "Si", "Si", "Si", "Si", "Si", "Si", "Si", "Si", "Si", "Si", "Si", "Si", "Si", "Si", "Si", "Si", "Si", "Si", "Si", "Si", "Si", "Si", "Si", "Si", "Si", "Si", "Si", "Si", "Si", "Si", "Si", "Si", "Si", "Si", "Si", "Si", "Si", "Si", "Si", "Si", "Si", "Rh", "Si", "Si", "Si", "Si", "Rh", "Rh", "Rh", "Rh", "Bi", "Bi", "Bi", "Bi", "Bi", "Bi", "Bi", "Bi", "Rh", "Rh", "Rh", "Rh", "Bi", "Bi", "Bi", "Bi", "Bi", "Bi", "Bi", "Bi", "Rh", "Rh", "Rh", "Rh", "Bi", "Bi", "Bi", "Bi", "Bi", "Bi", "Bi", "Bi", "Rh", "Rh", "Rh", "Rh", "Bi", "Bi", "Bi", "Bi", "Bi", "Bi", "Bi", "Bi", "Rh", "Rh", "Rh", "Rh"], "cartesian_positions_angstrom": [[7.706, 7.81, -16.612], [3.848, 7.635, -16.566], [-0.008, 1.902, -16.392], [3.87, 2.001, -16.362], [1.877, 5.078, -15.079], [5.842, 5.114, -14.917], [1.909, 10.33, -14.97], [5.785, 10.265, -14.866], [3.881, 0.581, -14.005], [7.706, 0.539, -13.996], [0.121, 6.981, -14.006], [3.75, 6.819, -13.978], [1.932, 1.614, -13.406], [5.807, 1.58, -13.426], [5.735, 7.873, -13.234], [1.938, 8.121, -13.174], [3.783, 9.49, -12.834], [1.933, 3.848, -12.711], [5.78, 3.736, -12.648], [3.163, 0.073, -11.715], [0.595, 0.137, -11.691], [1.848, 6.197, -11.737], [7.527, 7.656, -11.635], [3.892, 7.501, -11.576], [3.849, 3.786, -11.381], [0.01, 3.887, -11.366], [0.061, 9.688, -10.418], [3.841, 9.588, -10.355], [3.792, 1.779, -10.16], [0.074, 1.872, -10.15], [7.611, 5.84, -10.103], [3.853, 5.701, -10.074], [5.802, 9.673, -9.013], [1.93, 9.595, -8.954], [5.775, 1.861, -8.872], [1.881, 5.805, -8.788], [1.935, 1.92, -8.744], [5.748, 5.797, -8.711], [5.776, 7.793, -7.509], [5.78, 11.503, -7.504], [1.922, 11.483, -7.497], [5.76, 3.797, -7.479], [1.925, 7.743, -7.488], [1.918, 3.856, -7.441], [3.849, -0.019, -6.136], [3.848, 3.847, -6.107], [3.853, 7.715, -6.132], [0.003, -0.019, -6.128], [-0.014, 3.844, -6.11], [-0.001, 7.71, -6.127], [3.846, 1.923, -4.76], [3.846, 5.77, -4.76], [3.846, 9.616, -4.76], [0.0, 1.923, -4.76], [0.0, 5.77, -4.76], [0.0, 9.616, -4.76], [5.77, 9.616, -3.4], [5.77, 1.923, -3.4], [5.77, 5.77, -3.4], [1.923, 9.616, -3.4], [1.923, 1.923, -3.4], [1.923, 5.77, -3.4], [5.77, 11.539, -2.04], [5.77, 3.846, -2.04], [5.77, 7.693, -2.04], [1.923, 11.539, -2.04], [1.923, 3.846, -2.04], [1.923, 7.693, -2.04], [0.0, 7.693, -0.68], [0.0, 0.0, -0.68], [0.0, 3.846, -0.68], [3.846, 7.693, -0.68], [3.846, 0.0, -0.68], [3.846, 3.846, -0.68], [0.0, 9.616, 0.68], [0.0, 1.923, 0.68], [0.0, 5.77, 0.68], [3.846, 9.616, 0.68], [3.846, 1.923, 0.68], [3.846, 5.77, 0.68], [1.923, 5.77, 2.04], [1.923, 9.616, 2.04], [1.923, 1.923, 2.04], [5.77, 5.77, 2.04], [5.77, 9.616, 2.04], [5.77, 1.923, 2.04], [1.923, 7.693, 3.4], [1.923, 11.539, 3.4], [1.923, 3.846, 3.4], [5.77, 7.693, 3.4], [5.77, 11.539, 3.4], [5.77, 3.846, 3.4], [3.846, 3.846, 4.76], [3.846, 7.693, 4.76], [3.846, 0.0, 4.76], [0.0, 3.846, 4.76], [0.0, 7.693, 4.76], [0.0, 0.0, 4.76], [3.858, 5.788, 6.125], [3.848, 9.596, 6.133], [3.862, 1.917, 6.11], [7.676, 5.79, 6.133], [7.692, 9.596, 6.134], [7.678, 1.925, 6.113], [1.925, 1.93, 7.432], [1.925, 5.816, 7.464], [1.923, 9.567, 7.498], [5.768, 1.879, 7.5], [5.769, 9.562, 7.511], [5.759, 5.84, 7.531], [1.959, 3.878, 8.758], [5.743, 3.861, 8.781], [1.916, 11.54, 8.756], [5.772, 11.463, 8.866], [1.925, 7.664, 8.938], [5.753, 7.727, 9.028], [0.015, 3.816, 10.046], [3.843, 3.918, 10.16], [3.793, 11.479, 10.148], [0.049, 11.431, 10.17], [0.041, 7.686, 10.364], [3.782, 7.745, 10.411], [3.835, 1.938, 11.372], [0.039, 1.909, 11.373], [0.023, 5.485, 11.646], [3.87, 5.726, 11.678], [3.292, 9.738, 11.692], [0.689, 9.691, 11.701], [5.789, 1.889, 12.629], [1.938, 1.773, 12.703], [0.114, 7.527, 12.795], [5.82, 5.992, 13.077], [1.918, 5.935, 13.096], [5.748, 11.284, 13.43], [1.928, 11.104, 13.447], [0.0, 4.903, 14.024], [3.923, 10.112, 13.995], [7.599, 10.157, 13.974], [3.869, 5.266, 14.163], [5.76, 8.191, 14.816], [2.074, 8.197, 14.828], [2.061, 3.229, 14.936], [5.652, 3.235, 14.939], [7.685, 0.12, 16.305], [3.879, 11.507, 16.357], [0.022, 5.68, 16.598], [3.864, 5.895, 16.785], [5.706, 1.758, 17.338], [1.787, 7.475, 17.494], [5.943, 7.467, 17.496], [2.008, 1.733, 17.32], [0.019, 3.268, 18.429], [3.862, 9.135, 18.35], [3.847, 3.348, 18.482], [7.707, 9.341, 18.317], [5.753, 0.549, 19.816], [1.904, 6.335, 19.934], [5.815, 6.324, 19.935], [1.966, 0.534, 19.808], [0.017, 4.578, 20.837], [3.863, 10.364, 20.796], [3.856, 4.635, 20.851], [7.703, 10.434, 20.792], [5.77, 2.914, 21.795], [1.917, 8.746, 21.812], [5.801, 8.731, 21.812], [1.949, 2.902, 21.795], [0.027, 5.832, 23.269], [3.868, 11.551, 23.256], [3.846, 5.845, 23.28], [7.697, 0.047, 23.258], [5.76, 1.726, 24.232], [1.933, 7.548, 24.263], [5.79, 7.498, 24.261], [1.956, 1.687, 24.235], [0.03, 3.411, 25.148], [3.884, 9.197, 25.252], [3.836, 3.437, 25.173], [7.682, 9.214, 25.218], [5.777, 0.498, 26.636], [1.946, 6.414, 26.724], [5.782, 6.259, 26.705], [1.941, 0.407, 26.641], [0.131, 4.584, 27.569], [3.911, 10.401, 27.733], [3.754, 4.59, 27.619], [7.654, 10.385, 27.694]]}}], "notes_on_the_results": {"notes": ["in its cell the two crystals have mixed, so the interface isn't abrupt: the barrier there is that of the mixed layer found, and not of the contact's own crystal and face, and the interface energy includes the heat of that reaction, as far as this thin cell and short search let it go", "the search could add or remove atoms at the chemical potentials given, as if from a reservoir, and the interface energy includes what that gained; had the two crystals been their only source, with pure elements left over, the same cells would give 0.59 J/m², or less if those elements reacted in turn"]}, "run_times": ["structure search with the learned potential PET-MAD (187 atoms): 547 s on 16 vCPUs (Intel Xeon).", "r²SCAN relaxation in our DFT code (187 atoms): 333 s on 16 vCPUs (AMD EPYC).", "r²SCAN single point in our DFT code (187 atoms): 651 s on 16 vCPUs (AMD EPYC)."]}